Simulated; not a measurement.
{"formula": "Pd5Se2", "space_group": "C2/c", "property": "optical response and colour of a metal", "method": {"name": "r²SCAN", "program": "dft", "known_error": "In our tests on 21 metals, its reflectance near 633 nm missed the measured one by 4 percentage points in the median, but by 19 to 28 in copper, TiN and AuAl₂, and in an earlier test by 38 in VN."}, "notes": ["The spectrum is that of independent particles, without local fields or spin–orbit coupling. The free electrons' damping isn't calculated, but taken as 0.1 eV. The transitions between bands are smeared by 0.1 eV, and their lifetimes, which would smooth peaks and dips, are left out.", "A reflectance is a flat surface's at normal incidence, and the colour is that of its mirror reflection in daylight. They and ε are means over polarisations. The film is free-standing and has that mean ε, and the sunlight is AM1.5G. The sphere is far smaller than the wavelength, and a value for a range is a mean over photon energy.", "The lowest plasmon is taken as the first energy at which ε₁ rises through zero with an ε₂ under 2, or under 5 if that zero is sharp."], "values": {"unscreened_plasma_energy_of_free_electrons_eV": 2.72, "least_unscreened_plasma_energy_over_polarisations_eV": 2.56, "polarisation_of_plasmon_and_onset": "in the direction in which the crystal conducts best", "lowest_plasmon_eV": null, "interband_onset_eV": null, "reflectance_percent": {"450 nm": 45, "550 nm": 48, "633 nm": 53, "650 nm": 54}, "permittivity_at_633_nm": {"ε1": -3.2, "ε2": 14}, "interband_ε2": {"0.5 eV": 90, "0.75 eV": 56, "1 eV": 40, "1.25 eV": 31, "1.5 eV": 22, "2 eV": 14, "3 eV": 12, "5 eV": 5.3}, "plasmonic_quality_−ε1/ε2_at_633_nm": 0.23, "colour_CIELAB": {"L*": 75, "a*": 1, "b*": 4, "C*": 4}, "sunlight_absorbed_by_an_opaque_piece_percent": 41, "daylight_through_a_10_nm_film_percent": 32, "width_of_hyperbolic_range_eV": 0.0, "absorption_of_a_small_sphere_in_water_um2_per_um3": {"400 to 700 nm": 19, "700 to 1350 nm": 5.6}, "mean_interband_ε2_from_800_to_2500_nm": 44}, "structure": {"cell": {"a": 13.715, "b": 6.074, "c": 5.536, "beta": 94.31}, "sites": [["Pd", "4e", 0, 0.1591, 0.25], ["Pd", "8f", 0.1024, 0.4484, 0.9536], ["Pd", "8f", 0.2198, 0.1538, 0.2577], ["Se", "8f", 0.1155, 0.1726, 0.6312]], "relaxed_in": "r²SCAN", "starting_structure": "a calculated one from the Alexandria database"}, "ground_state": {"method": "r²SCAN", "program": "dft", "energy_above_hull_meV_per_atom": 38, "magnetic_order": "none"}, "notes_on_the_results": {"notes": ["The DFT code found the electrons' ground state again for the spectrum, with its own PAW datasets, at the structure that an earlier build had relaxed. The spectrum's ε₁ includes, at each photon energy, the part from the empty bands above those that are summed, and from the atoms' cores where their datasets allow that.", "The free electrons' plasma energy is 2.72 eV (2.9 at 31° from c, 2.7 along b and 2.6 at 26° from a). The plasmon is given for light polarised in the direction in which the crystal conducts best. That polarisation's ε₁ first rises through zero at 2.78 eV, but with an ε₂ of 12 that is too damped to count as a plasmon. That polarisation has no plasmon up to 24 eV.", "For light polarised in the direction in which the crystal conducts best, the ε₂ of the transitions between bands is already over 1 at 0.3 eV, the lowest energy that is looked at, so no onset is given.", "At 633 nm, depending on the polarisation, the reflectance runs from 47 to 57%, a contrast of 10 points.", "The absorption of a small sphere of it in water has no strong, clear peak between 0.5 and 5 eV, but rises to 67 μm² per μm³ by 5 eV. The sphere's plasmon needs ε₁ near −3.5 and a small ε₂.", "From 2.00 eV to 3.54 eV, ε₁ is negative for one polarisation and positive for another, and that is the widest of several such stretches. But to count as hyperbolic it has to be larger in size than ε₂ in both, and no such range is 0.05 eV wide. Within that stretch it comes nearest at 3.07 eV, where ε is −1.7 + 12i along b and 1.7 + 12i at 20° from a."]}, "run_times": {"this_property": ["r²SCAN single point with independent-particle optics (14 atoms, 288 k-points, 121 empty bands, k·p interpolation between 144 of the k-points): 1.8 min on 16 vCPUs (Intel Xeon)."]}}